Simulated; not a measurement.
{"formula": "MgZnS2", "space_group": "Pmc2_1", "property": "point defect", "of": {"defect": "Nd on Zn's site"}, "method": {"name": "r²SCAN supercell at one k-point, searched from several starting structures in PBEsol, corrected for its size, and set against HSE06's band edges, with the 4f electrons of Nd held in the core, as many as Nd³⁺ has", "program": "VASP 6.6.1, with our DFT code for the band edges and the permittivity, and pydefect 0.10.1 for the correction", "known_error": "This sort of defect wasn't checked systematically, but donors' levels deeper than 0.1 eV were 0.4 eV from measured ones on average, and anion vacancies' 0.6 eV; any level at which the 4f shell of Nd gains or loses an electron is missing, and so is any charge that needs one; formation energies were 0.5 eV off for Schottky and Frenkel pairs, nearly all in halides, and a like calculation of neutral oxygen vacancies was 0.8 eV off."}, "notes": ["Charges from +1 to −3 were calculated, in a supercell of 48 atoms whose images lie 10.1 Å apart. There, at one mean-value k-point, away from Γ, VASP relaxed 22 defect structures with PBEsol, and then, with r²SCAN, the best at each charge that the defect held. A relaxation stops, often at its first step in the second functional, once it is predicted to gain under 4 meV more in the first or 8 meV in the second, and that gain is counted. One that runs out of steps may have up to 50 meV left. The size correction (after Kumagai and Oba) uses a static permittivity of 7.1 to 7.6 by axis.", "The remaining notes are on the crystal's structure and ground state.", "The gap in r²SCAN is typically 20 to 30% too narrow, by our tests."], "caution": "Some of these results are doubtful; see the notes after them.", "values": {"host_band_gap_eV": 3.88, "stable_charges": [1, 0], "further_charges_may_be_stable": true, "transition_levels": [{"charges": "+1/0", "above_valence_band_eV": 3.41, "below_conduction_band_eV": 0.47, "kind": "electron localised at the defect"}], "formation_energy_with_fermi_level_at_valence_band_top_eV": {"+1": -0.95, "0": 2.46, "-1": 6.47, "-2": 10.88}, "formation_energy_with_fermi_level_in_mid_gap_eV": 0.99, "growth_for_these_energies": {"favours_the_defect": "most", "chemical_potentials_from_elements_at_0_K_eV": {"Nd": -3.05, "Zn": -0.01}, "in_equilibrium_with": ["the phases into which the crystal would decompose, in its place", "solid ZnS from the Materials Project", "solid Nd₂S₃ from the Materials Project", "solid NdZn₁₃ (structure by analogy)"]}, "unpaired_electrons_outside_4f_shells": {"+1": 0, "0": 1}, "capture_of_a_carrier": {"charge_before": 0, "captures": "hole", "zero_phonon_line_eV": 3.41, "relaxation_energy_eV": 0.38, "mean_phonon_energy_meV": 34, "huang_rhys_factor": 11.0, "classical_barrier_to_nonradiative_capture_eV": 6.09, "emission_peak_if_radiative_eV": 3.04, "emission_width_at_300_K_eV": 0.35}}, "structure": {"cell": {"a": 3.906, "b": 6.795, "c": 6.368}, "sites": [["Mg", "2a", 0, 0.1708, 0], ["Zn", "2b", 0.5, 0.336, 0.5], ["S", "2a", 0, 0.1737, 0.3853], ["S", "2b", 0.5, 0.3434, 0.8679]], "relaxed_in": "r²SCAN", "starting_structure": "a calculated one from the Alexandria database"}, "ground_state": {"method": "r²SCAN", "program": "our DFT code", "energy_above_hull_meV_per_atom": 26, "magnetic_order": "none"}, "notes_on_the_results": {"notes": ["Aligned by the mean electrostatic potential, HSE06's valence-band top lies 0.45 eV below r²SCAN's, and its conduction-band bottom 0.13 eV above r²SCAN's, whose gap is 3.30 eV with the supercell's settings. Unless it is said below, a deep level stays put while those edges move, so its depth changes by that edge's shift.", "At the level (+1/0) the electron is localised on a single Nd (one with 5 S neighbours). Its energy is taken from the orbital that it fills, in the distorted cell with that orbital empty, since r²SCAN would spread it out, and moves with the conduction-band bottom from r²SCAN to HSE06. It isn't known whether the defect can turn negative, since no starting structure put a second electron into the first one's distortion.", "At a charge of +1, it has 4 S at 2.67 to 2.70 Å, where Zn had 4 S at 2.35 Å. At a charge of 0 the defect has the localised electron. 76% of its orbital is on one Nd. The Nd's 5 bonds to S, of 2.67 to 3.66 Å, change by between −0.21 and +0.11 Å. The Nd moves 0.20 Å relative to those neighbours.", "At a charge of −1 it or the atoms near it can rearrange, but the best such structure that was found misses being stable by 0.13 eV where it comes nearest: it has 4 S at 2.70 to 2.88 Å and 1 Zn at 3.28 Å, where Zn had 4 S at 2.35 Å, and lies 0.7 Å off the site, and one Zn atom has moved 1.7 Å towards the defect's site.", "These energies put the crystal 26 meV per atom above its competing phases of other formulas, which is within the functional's error, so it is taken as level with them, which narrows the chemical potentials' range or fixes them.", "At a charge of 0 the defect can capture a hole from the valence-band top, which frees 3.41 eV. The atoms then move, by 3.3 amu^½ Å in mass-weighted distance, and give 0.38 eV to phonons, so the emission peaks at 3.04 eV. Of that relaxation, 0.16 eV is the correction for the cell's size, mostly for the ions' polarisation beyond it. The motion and its forces are only those within the cell. By the forces that set off that motion, the phonons' mean energy is 34 meV, and so the Huang–Rhys factor is 11. That makes the band 0.27 eV wide at half its height in the cold, and 0.35 eV at 300 K. The two states' parabolas cross 6.1 eV up, which is the classical barrier to capture without light. Any error in HSE06's gap passes into these energies. Stiff modes rule the phonons' mean energy, so the Huang–Rhys factor is a lower bound. This isn't the light of a transition within Nd's own d or f shells, which wasn't calculated. In our tests in GaN, this method's emission peaks were 0.15 to 0.9 eV too low.", "At a charge of −3 at least one starting structure didn't settle, or rearranged the whole cell, and is left out. The 4f electrons of Nd are held in the core, so any band edge, level or trapping that they would bring is left out.", "With the Fermi level at the valence-band top, the formation energy is 16.07 eV at a charge of −3. By these runs that charge is never stable, and in a larger cell the defect may not keep it.", "With the Fermi level less than 0.95 eV above the valence-band top its energy is below zero, so it would form until it had pushed the Fermi level back.", "Only the nearest neighbours are listed, so longer bonds may be left out. HSE06 often makes so wide a gap too narrow, by a few tenths of an eV or, in the widest, by over 2 eV, so levels may lie further from one edge or both than is given, and one just inside the true gap may be missed. The edges' error also passes into the formation energies of charged states, and of those with a shallow or localised carrier."]}, "run_times": {"this_property": ["Our DFT code, r²SCAN single point (8 atoms, 54 k-points): 7 s on 4 vCPUs (AMD EPYC).", "Our DFT code, HSE06 single point with band energies (8 atoms, 45 k-points, bands at 1 k-point): 25 s on 16 vCPUs (AMD EPYC).", "Our DFT code, r²SCAN single point with band energies (8 atoms, 128 k-points, bands at 4 k-points): 10 s on 4 vCPUs (AMD EPYC).", "Our DFT code, r²SCAN DFPT Γ-point phonons, permittivity and Born charges with their ground state (8 atoms, 54 k-points, further k-points of its own for the field's response): 44 s on 16 vCPUs (Intel Xeon).", "pydefect, finite-size charge corrections, 31 runs: 2 to 4 s each on 4 vCPUs (AMD EPYC), summing to 98 s.", "Its runs, timed or not, include those on the perfect crystal, and any on an element, but not those behind its hull of competing phases."]}}